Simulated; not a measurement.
{"what": "the Si 2p XPS line at a defect", "defect": "interstitial H", "place": "1.4 Å into the Si from interface 1, the (001) interface of Si₀.₅Ge₀.₅ under Si", "stack": "Si₀.₅Ge₀.₅ on Si(001)", "series": ["XPS lines: interstitial H in a stack of Si₀.₅Ge₀.₅ on Si(001), by its depth at interface 1, the (001) interface of Si₀.₅Ge₀.₅ under Si"], "model": "The clean cell has 240 atoms and is 12.2 × 12.2 Å in the plane. It repeats 17 Å of Si₀.₅Ge₀.₅ and 16 Å of Si, with no vacuum. The cell is a coherent (001) superlattice of 17 Å of Si₀.₅Ge₀.₅ and 16 Å of Si, with Si's r²SCAN lattice constant in the plane (a = 5.444 Å). The Si₀.₅Ge₀.₅ is compressed by 1.9%. The alloy is quasi-random, with nearly its mean composition in each plane, and its band edges are those of a small cell that was chosen to match larger random ones'. It was built from the ideal lattices, and r²SCAN relaxed its atoms and, with the alloy ordered, its period.", "method": "XPS binding energies by ΔSCF in VASP 6.6.1, with plane waves to 420 eV and PAW potentials, in the screened hybrid HSE06, the meta-GGA r²SCAN and the GGA PBEsol, each self-consistent. A binding energy is the total energy with one core electron taken from one atom, less the ground state's, with the atoms held. The valence electrons relax about the hole. The hole is spherical and has no spin, and the other core electrons are frozen, so there are no multiplets, spin–orbit splittings, satellites or widths. The structures were relaxed beforehand in our DFT code's HSE06. The runs have the one k-point (¼, ¼, ¼). The electron leaves the cell, and the hole's periodic images are removed by this study's own solution of Komsa and Pasquarello's model, with the layers' calculated optical permittivities. That leaves a lone hole at its nearest interface, with the thick layer on each side going on for ever, and with any layer of under 8.5 Å between them as it is. No layer has free carriers. The defect has the lowest form that a search found near its site, from starts that were built by rule or proposed by learned potentials. It's named as it was built, and its bonds show what it became. Only a few of the added and near atoms have a hole. Most near ones were picked for a bond to an added atom or for the largest change of their potential in our DFT code, so they aren't typical. Each charge has the spin that a search for lower electronic states found in our DFT code, and keeps it with the hole. Of the charges that stayed at the defect, those given are up to three that HSE06 has lowest as the Fermi level crosses the gap of Si₀.₅Ge₀.₅, with the one at its top, and the neutral one of a bare O vacancy. None under −4 was tried, and those over +4 only for some impurities and added protons. The defect's own images are removed by that model too, with static permittivities, and its cell is lined up with the clean stack at the far atoms. The PAW files are Ge_d_GW, H and Si_GW. VASP's warning from BRMIX comes once, as a charged cell's run starts from neutral atoms' densities, and is harmless there. Where mixing didn't settle, a run went on by direct minimisation, and any error from FEXCP is that first try's.", "known_errors": "Against measurements, this study's HSE06 values (r²SCAN's at metals) were off on average by 0.32 eV (28.4%) in 55 shifts of atoms at interfaces or defects (with the right sign in 50 of the 51 of 0.3 eV or more), 0.33 eV (12.1%) in 16 shifts between layers (with the right sign in 16 of the 16 of 0.3 eV or more) and 0.42 eV (42% of a typical shift of 1 eV) in 38 lines counted from another element's or from a metal's Fermi level. Our marks are 25% with nine right signs in ten for each of the first two groups, and 0.5 eV for the third. By those, the first misses. Without GeO₂'s values, whose miss led us to change Ge's PAW file, the first group was 0.29 eV (26.6%) off, and the first misses. 49 more measured values have no calculated one. A measured peak's assignment to a bonding is itself often inferred, and some were measured on another shell, as Ga's and Ge's 3d. Of the shifts in the first two groups, Si's 36 were 0.20 eV (10.8%) off. As a test of the frozen core, HSE06's shifts between gas molecules were set against all-electron ΔSCF in PySCF: Si 2p was, on average over 5 shifts, 0.26 eV (12%) too large. In r²SCAN, a cell of twice the area moved six shifts in three clean stacks by up to 0.04 eV (4% of a shift of 1 eV), and a 4 × 4 mesh of k-points by up to 0.01. A shift between two layers includes this model's interface dipole. Its error can only be judged from the band offsets, which have the functional's own error too. In our DFT code's HSE06 its barrier for holes from Si₀.₅Ge₀.₅ into Si, as a mean over its interfaces, is 0.15 eV (42%) over one laboratory's measurement. Over this study's defects the size checks average 0.02, 0.03 and 0.07 eV at charges 0, ±1 and ±2 (about 9, 3 and 6% of the initial-state changes), though far-reaching forms have none. At ±3 and ±4, where few have one, the correction for the defect's images averages 0.4 eV (25%). No higher charge has one, so those are the least sure. ", "notes": ["No value is given where the hole pulls an empty level under the filled ones, and draws electrons into it, which sudden photoemission need not do. That is so in HSE06, r²SCAN and PBEsol for Si138 in charge +1 and Si123 in charge +1."], "conventions": "A shift is positive where the binding energy is higher, and counts from a layer's mean line in the clean stack: Si 2p from that of the Si₀.₅Ge₀.₅. A mean line is that of the layer's regular inner atoms, with their mean initial state and the mean screening of up to three of them. A shift's initial-state part is that of the core's Kohn–Sham level in the ground state, and its final-state part is the rest, which comes from how the hole is screened. Each binding energy is calculated as a difference from the same line in a gas, and put on an absolute scale by the measured Si 2p at 107.3 eV in SiH₄ (as given in Ozaki, arXiv:1607.05544, 2016). A shift uses no measured value. The valence edge of Si₀.₅Ge₀.₅ is its bulk's, at the layer's middle in the clean stack, in each functional's own bands, and a crystal's includes spin–orbit coupling. Its distance from this cell's last filled level is our DFT code's, with r²SCAN's for PBEsol. A measurement from the Fermi level is higher by that level's height over the edge. An IAO charge is an atom's charge in our DFT code's intrinsic atomic orbitals, in HSE06, without the hole. Atoms keep their numbers in the clean stack. A depth counts from the plane that divides two layers, which an interface's own atoms can lie on either side of. Interface 1 is the (001) interface of Si₀.₅Ge₀.₅ under Si. Interface 2 is the (001) interface of Si under Si₀.₅Ge₀.₅. Added atoms follow the last. A change is an atom's binding energy with the defect, less its own in the clean stack. Places in Å count from the defect's centre, with z across the layers. A size check is what a cell of twice the area, relaxed again, would add to a line's initial-state part, going by the potential at that atom in our DFT code's HSE06. The values don't include it.", "mean_lines_of_the_clean_stack": [{"line": "Si 2p", "layer": "Si₀.₅Ge₀.₅", "inner_atoms": 40, "of_which_a_hole_counts_in_the_mean": 1, "shift_eV": "the zero", "Si 2p binding energy from the valence edge of Si₀.₅Ge₀.₅, eV": {"HSE06": 99.62, "r²SCAN": 99.75, "PBEsol": 100.04}, "standard_deviation_of_their_initial_state_shifts_in_PBEsol_eV": 0.05, "slope_of_the_layer's_initial_state_shifts_along_z_in_PBEsol_eV_per_nm": 0.0, "part of the line that is screening by the other layers, in the continuum model, eV": 0.0}, {"line": "Si 2p", "layer": "Si", "inner_atoms": 80, "of_which_a_hole_counts_in_the_mean": 1, "shift_eV": {"HSE06": 0.0, "r²SCAN": 0.0, "PBEsol": 0.0}, "Si 2p binding energy from the valence edge of Si₀.₅Ge₀.₅, eV": {"HSE06": 99.62, "r²SCAN": 99.74, "PBEsol": 100.04}, "standard_deviation_of_their_initial_state_shifts_in_PBEsol_eV": 0.01, "slope_of_the_layer's_initial_state_shifts_along_z_in_PBEsol_eV_per_nm": 0.0, "part of the line that is screening by the other layers, in the continuum model, eV": 0.0}], "the_same_atoms_in_the_clean_stack": [{"atom": "Si138", "place": "2.1 Å into the Si from interface 1", "bonds_angstrom": {"Si128": 2.354, "Si143": 2.355, "Si123": 2.356, "Si148": 2.357}, "iao_charge": 0.0, "Si 2p shift, eV": {"HSE06": -0.01, "r²SCAN": -0.02, "PBEsol": -0.02}, "parts_of_PBEsol's_shift_eV": {"initial_state": -0.08, "final_state": 0.06}}, {"atom": "Si129", "place": "0.7 Å into the Si from interface 1", "bonds_angstrom": {"Si139": 2.349, "Si131": 2.353, "Ge111": 2.389, "Ge119": 2.395}, "iao_charge": 0.05, "Si 2p shift, eV": {"HSE06": 0.05, "r²SCAN": 0.05, "PBEsol": 0.05}, "parts_of_PBEsol's_shift_eV": {"initial_state": 0.05, "final_state": 0.0}}, {"atom": "Si123", "place": "0.7 Å into the Si from interface 1", "bonds_angstrom": {"Si113": 2.343, "Si134": 2.355, "Si138": 2.356, "Ge119": 2.393}, "iao_charge": 0.02, "Si 2p shift, eV": {"HSE06": 0.0, "r²SCAN": 0.0, "PBEsol": 0.0}, "parts_of_PBEsol's_shift_eV": {"initial_state": -0.03, "final_state": 0.03}}], "with_the_defect": [{"charge": "+1", "net_spin_moment_mu_B": 0, "Fermi levels at which our DFT code's HSE06 has it lowest of the charges that stayed at the defect, in eV over the valence edge of Si₀.₅Ge₀.₅ where that layer comes nearest, in a gap of 0.73 eV": [0.0, 0.21], "place": "1.4 Å into the Si from interface 1", "new_bonds_angstrom": {"Si123–H241": 1.59, "Si138–H241": 1.59}, "broken_bonds_angstrom": {"Si123–Si138": 3.17}, "atoms_with_a_hole": [{"atom": "Si138", "which": "bonded to the added H", "place": "2.3 Å into the Si from interface 1", "bonds_angstrom": {"H241": 1.585, "Si128": 2.334, "Si148": 2.335, "Si143": 2.335}, "iao_charge": 0.23, "size_check_eV": 0.0}, {"atom": "Si129", "which": "4.0 Å from the defect's centre", "place": "0.7 Å into the Si from interface 1", "bonds_angstrom": {"Si139": 2.342, "Si131": 2.354, "Ge111": 2.392, "Ge119": 2.395}, "iao_charge": 0.05, "Si 2p shift, eV": {"HSE06": 0.34, "r²SCAN": 0.33, "PBEsol": 0.29}, "parts_of_PBEsol's_shift_eV": {"initial_state": 0.3, "final_state": -0.01}, "change_eV": {"HSE06": 0.29, "r²SCAN": 0.28, "PBEsol": 0.24}, "parts_of_PBEsol's_change_eV": {"initial_state": 0.25, "final_state": -0.01}, "size_check_eV": 0.0}, {"atom": "Si123", "which": "bonded to the added H", "place": "0.5 Å into the Si from interface 1", "bonds_angstrom": {"H241": 1.59, "Si113": 2.322, "Si134": 2.333, "Ge119": 2.371}, "iao_charge": 0.24, "size_check_eV": 0.0}], "near_atoms_angstrom": {"H241": [0.0, 0.0, 0.0], "Si138": [0.43, -1.2, 0.94], "Si123": [-0.42, 1.25, -0.9], "Si128": [0.99, -2.79, -0.67], "Si113": [-2.19, 0.34, -2.1], "Si143": [-1.55, -1.56, 2.13], "Si134": [-0.93, 2.85, 0.72], "Si148": [2.21, -0.29, 2.13], "Ge119": [1.58, 1.59, -2.13], "Si126": [-3.92, -0.27, -0.63], "Si115": [2.76, -2.06, -2.03], "Si133": [-3.33, -2.12, 0.7], "Ge118": [-0.9, -3.35, -2.03], "Ge103": [-1.46, -1.47, -3.47], "Si153": [-2.1, 0.33, 3.44], "Si146": [-2.73, 2.15, 2.07], "Si129": [3.37, 2.16, -0.63]}, "PBEsol's initial-state changes of the near atoms' lines, with no hole, eV": {"Si138 2p": 0.85, "Si123 2p": 0.84, "Si128 2p": 0.3, "Si113 2p": 0.29, "Si143 2p": 0.32, "Si134 2p": 0.31, "Si148 2p": 0.31, "Ge119 2p": 0.33, "Si126 2p": 0.25, "Si115 2p": 0.26, "Si133 2p": 0.25, "Ge118 2p": 0.25, "Ge103 2p": 0.25, "Si153 2p": 0.26, "Si146 2p": 0.26, "Si129 2p": 0.25}}, {"charge": "−1", "net_spin_moment_mu_B": 0, "Fermi levels at which our DFT code's HSE06 has it lowest of the charges that stayed at the defect, in eV over the valence edge of Si₀.₅Ge₀.₅ where that layer comes nearest, in a gap of 0.73 eV": [0.21, 0.73], "place": "1.9 Å into the Si from interface 1", "new_bonds_angstrom": {"Si129–H241": 1.65}, "atoms_with_a_hole": [{"atom": "Si138", "which": "2.9 Å from the defect's centre", "place": "2.0 Å into the Si from interface 1", "bonds_angstrom": {"Si128": 2.349, "Si123": 2.355, "Si143": 2.356, "Si148": 2.358}, "iao_charge": 0.01, "Si 2p shift, eV": {"HSE06": -0.29, "r²SCAN": -0.28, "PBEsol": -0.24}, "parts_of_PBEsol's_shift_eV": {"initial_state": -0.3, "final_state": 0.06}, "change_eV": {"HSE06": -0.28, "r²SCAN": -0.27, "PBEsol": -0.22}, "parts_of_PBEsol's_change_eV": {"initial_state": -0.22, "final_state": 0.0}, "size_check_eV": 0.0}, {"atom": "Si129", "which": "bonded to the added H", "place": "0.9 Å into the Si from interface 1", "bonds_angstrom": {"H241": 1.647, "Si139": 2.329, "Si131": 2.332, "Ge119": 2.381, "Ge111": 2.59}, "iao_charge": 0.12, "Si 2p shift, eV": {"HSE06": -0.39, "r²SCAN": -0.39, "PBEsol": -0.35}, "parts_of_PBEsol's_shift_eV": {"initial_state": -0.39, "final_state": 0.04}, "change_eV": {"HSE06": -0.44, "r²SCAN": -0.44, "PBEsol": -0.4}, "parts_of_PBEsol's_change_eV": {"initial_state": -0.44, "final_state": 0.04}, "size_check_eV": -0.01}, {"atom": "Si123", "which": "2.5 Å from the defect's centre", "place": "0.7 Å into the Si from interface 1", "bonds_angstrom": {"Si113": 2.344, "Si134": 2.355, "Si138": 2.355, "Ge119": 2.39}, "iao_charge": 0.04, "Si 2p shift, eV": {"HSE06": -0.35, "r²SCAN": -0.35, "PBEsol": -0.29}, "parts_of_PBEsol's_shift_eV": {"initial_state": -0.32, "final_state": 0.03}, "change_eV": {"HSE06": -0.35, "r²SCAN": -0.34, "PBEsol": -0.29}, "parts_of_PBEsol's_change_eV": {"initial_state": -0.29, "final_state": 0.0}, "size_check_eV": 0.01}], "near_atoms_angstrom": {"H241": [0.0, 0.0, 0.0], "Si129": [1.29, 0.44, -0.93], "Si123": [-2.04, -0.67, -1.19], "Si148": [0.42, -1.89, 1.54], "Si144": [-0.81, 1.77, 1.54], "Si131": [2.28, -1.34, 0.22], "Si139": [1.02, 2.44, 0.22], "Ge119": [-0.25, -0.08, -2.67], "Si138": [-1.41, -2.49, 0.17], "Si134": [-2.62, 1.17, 0.16], "Si159": [-0.19, -0.06, 2.88], "Ge111": [3.28, 1.13, -2.43], "Si125": [2.84, -3.12, -1.18], "Si124": [0.39, 4.2, -1.19], "Si149": [2.87, 3.0, 1.54], "Si141": [4.1, -0.68, 1.54], "Si104": [-0.84, 1.79, -4.0]}, "PBEsol's initial-state changes of the near atoms' lines, with no hole, eV": {"Si129 2p": -0.44, "Si123 2p": -0.29, "Si148 2p": -0.28, "Si144 2p": -0.28, "Si131 2p": -0.38, "Si139 2p": -0.38, "Ge119 2p": -0.35, "Si138 2p": -0.22, "Si134 2p": -0.23, "Si159 2p": -0.21, "Ge111 2p": -0.54, "Si125 2p": -0.2, "Si124 2p": -0.19, "Si149 2p": -0.21, "Si141 2p": -0.2, "Si104 2p": -0.22}}], "agreement_of_the_functionals_on_the_changes": {"margin": 0.1, "all methods": {"on_each_atom's_sign": {"agree": 4, "disagree": 0}, "on_each_pair's_order": {"agree": 4, "disagree": 0, "too_close_to_tell": 2}}, "r²SCAN against HSE06": {"on_each_atom's_sign": {"agree": 4, "disagree": 0}, "on_each_pair's_order": {"agree": 4, "disagree": 0, "too_close_to_tell": 2}, "mean_difference": 0.0025, "mean_absolute_difference_as_percent_of_the_mean_size": 2.2, "mean_absolute_difference_in_changes_between_atoms_as_percent_of_their_mean_size": 3.1}, "PBEsol against HSE06": {"on_each_atom's_sign": {"agree": 4, "disagree": 0}, "on_each_pair's_order": {"agree": 4, "disagree": 0, "too_close_to_tell": 2}, "mean_difference": 0.0275, "mean_absolute_difference_as_percent_of_the_mean_size": 15.4, "mean_absolute_difference_in_changes_between_atoms_as_percent_of_their_mean_size": 15.5}}, "median minutes for one hole on 32 CPUs, with each functional starting from the last one's orbitals": {"PBEsol": 6.9, "r²SCAN": 10.7, "HSE06": 53.8}, "run_times": ["single points of the ground state in VASP, in PBEsol, then r²SCAN, then HSE06, 3 runs (240 to 241 atoms): 4,017 to 4,294 s each on 32 vCPUs (AMD EPYC, Intel Xeon).", "single points with a core hole in VASP, in PBEsol, then r²SCAN, then HSE06, 11 runs (240 to 241 atoms): 2,484 to 9,403 s each on 32 vCPUs (AMD EPYC, Intel Xeon)."]}